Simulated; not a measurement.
{"material": "amorphous SiO₂/largely crystalline HfO₂ with an oxide layer of Ag, at 10.9×10¹⁴ cations/cm²", "family": "thinner and thicker dipole layers between amorphous silica and largely crystalline hafnia", "design": {"dopant": "Ag", "codopant": null, "share": 50, "cations": 12}, "added_cations_1e14_per_cm2": {"Ag": 10.88}, "method": "Learned potentials made this structure. NEP89 quenched the two films, and PET-MAD relaxed them, and then, with every mass set to 25 u, melted the middle of the stack at 5000 K, held it at 3200 K for 4.5 ps, cooled it to 1400 K in 9 ps and then to 100 K, and relaxed it. r²SCAN at 500 eV (PAW, Γ point, dipole correction) then relaxed it for up to 12 steps, towards 0.12 eV/Å. Atoms tagged 0 stayed where the potentials put them, and those tagged 2 moved as one body. The undoped stacks' and crystalline oxides' values were calculated beforehand in the DFT code, with the same PAW files. A threshold shift is the vacuum step of a blank, which is the same stack with a layer of HfO₂, less this stack's. The blank's layer has as many cations as this one. What HSE06 adds to the blank is taken from a blank with eight. No cell was tested for whether bonds still join the silica to the hafnia.", "check_against_measurements": "At this dose the method failed its check. With La, Al and Y, mean shifts from the blank were 0.37 V off, where predicting no shift gives 0.29, though the three came out in the measured order. From the stack with no layer, which wasn't the check's zero, they were 0.20 V off. The measured values were interpolated or scaled from other doses, and the other elements and quantities are unchecked at this one. No measured shift was compared for Ag.", "limits": "There is no silicon channel, gate metal or fixed charge, and the layer was put at the interface by hand. The potentials have no explicit long-range electrostatics. PET-MAD's energies favour large dipoles more than r²SCAN's do, so it probably exaggerates differences between layers. The slab's free faces can set its gap. The melt's height is fixed by an assumed volume for each oxide, which the added thickness mostly repeats.", "note": "This is one small glass. Its step scatters from glass to glass by 0.6 to 1.2 V, depending on the layer, so only the mean of many is a prediction. A state's shares are as the DFT code divides it among the atoms, and another division would give other shares.", "zero_of_the_shifts": "The blank only adds HfO₂ to HfO₂, which should shift nothing, yet its vacuum step lies 0.41 ± 0.05 V from that of the stack with no layer, for an unknown cause. So the zero of these shifts is unsure by about that much, and those from the blank were mostly more negative than the measured ones.", "threshold_shift_of_all_cells_V": {"mean": -1.134, "standard_error": 0.082, "cells": 111, "mean_from_the_stack_with_no_layer": -0.73}, "r2SCAN": {"vacuum_step_hafnia_less_silica_eV": -0.721, "slab_gap_eV": 1.888, "highest_filled_state_shares": {"Si": 0.02, "O": 0.42, "Hf": 0.01, "Ag": 0.56}, "lowest_empty_state_shares": {"Si": 0.04, "O": 0.39, "Hf": 0.02, "Ag": 0.56}, "threshold_shift_V": -1.272, "largest_force_left_eV_per_angstrom": 0.155, "dopants": {"Ag": {"effective_coordination_number": 2.79, "oxygen_bond_angstrom": 2.277, "share_of_its_oxygens_on_Si": 0.68, "share_of_its_oxygens_on_Hf": 0.42}}, "Si_O_Si_bridges": 40, "oxygens_on_one_Si": 16, "O_O_bonds": 0}, "structure_from_the_learned_potentials": {"cell_angstrom": [10.5, 10.5, 30.0], "elements": "Si Si Si O O Si O Si O O O O O Si O Si O Si O O O Si O O Si O O O O O Si Si Si O Si Si O Si O O O O Si O Si O O O O O Si Si O O O Si Si O O O Si O O Si O O O O O O O O O O Hf O Hf Hf Hf O O Hf O O O O O O Hf Hf O Hf Hf O O Hf Hf O O Hf Hf Hf O O O Hf O Hf O Hf Hf O O O O O Hf O O Hf O O O O O O O O O O Hf O O O O O Hf O O Hf O O O Hf O Ag Ag Ag Ag O O Ag Ag O Ag Ag Ag Ag O Ag Ag O", "tags": "011111111000010101011101111100100011001111100111110000000001000010010111211122221121122112212122121221212111221211121122111121211211222121222221111111111111111111", "positions_angstrom": [[6.223, 4.49, 6.741], [5.505, 4.412, 9.605], [9.0, 2.298, 11.104], [5.758, 1.497, 12.729], [9.221, 9.215, 12.495], [2.54, 5.244, 10.087], [1.181, 4.795, 9.342], [1.011, 9.762, 20.114], [3.407, 2.666, 15.787], [4.187, 0.811, 6.09], [7.568, 8.087, 6.192], [6.368, 3.982, 8.269], [7.666, 4.291, 5.993], [3.854, 8.338, 11.998], [9.73, 7.758, 7.673], [5.369, 0.257, 11.771], [4.166, 2.169, 8.284], [10.023, 4.584, 16.267], [9.373, 4.705, 7.927], [7.891, 2.886, 12.146], [8.608, 7.01, 18.305], [10.011, 7.278, 17.527], [4.89, 8.663, 6.545], [10.277, 8.698, 16.75], [9.128, 7.746, 11.823], [6.225, 5.723, 10.195], [7.748, 7.583, 10.963], [6.679, 10.165, 10.994], [3.679, 10.112, 8.384], [10.27, 10.38, 7.401], [7.425, 0.078, 9.583], [9.988, 9.17, 8.414], [6.169, 7.696, 7.001], [6.127, 0.39, 8.566], [6.349, 7.325, 10.171], [6.268, 2.984, 12.275], [9.416, 6.224, 5.643], [9.2, 7.764, 6.138], [9.612, 3.55, 10.281], [2.532, 4.726, 11.62], [10.294, 6.218, 16.316], [0.008, 7.6, 10.887], [1.438, 8.084, 10.26], [8.571, 9.499, 9.092], [10.389, 3.931, 8.94], [4.992, 7.9, 10.885], [8.276, 1.404, 9.962], [5.661, 3.308, 10.8], [2.427, 6.869, 9.896], [9.288, 6.584, 12.949], [9.216, 4.729, 6.297], [3.746, 9.859, 6.764], [6.428, 7.874, 8.624], [5.076, 3.48, 6.135], [2.205, 9.547, 6.223], [0.645, 10.102, 6.067], [0.906, 2.618, 6.398], [0.977, 9.071, 9.035], [0.717, 1.18, 5.595], [3.93, 4.766, 9.355], [3.995, 2.358, 6.664], [5.842, 6.102, 6.702], [2.51, 2.918, 6.272], [4.596, 0.791, 9.047], [4.359, 0.828, 10.625], [0.59, 2.769, 8.018], [10.373, 3.712, 5.721], [2.417, 8.943, 11.295], [10.183, 8.895, 5.372], [3.408, 7.27, 13.064], [4.56, 9.684, 12.655], [5.96, 4.01, 13.476], [9.749, 4.713, 22.806], [4.205, 9.476, 17.079], [7.756, 5.001, 18.701], [10.18, 9.614, 19.206], [1.0, 0.578, 23.099], [6.249, 8.486, 24.196], [2.745, 3.24, 24.198], [6.249, 9.96, 22.806], [5.967, 0.795, 18.831], [9.456, 2.616, 20.428], [6.248, 1.988, 22.613], [1.184, 0.67, 20.888], [8.372, 0.557, 16.107], [4.497, 1.943, 24.571], [0.999, 1.948, 24.571], [4.39, 0.787, 20.947], [6.243, 1.886, 20.481], [9.748, 3.242, 24.198], [2.75, 9.963, 22.812], [9.516, 7.566, 20.451], [6.246, 3.239, 24.197], [4.627, 3.327, 20.516], [0.999, 7.196, 24.571], [9.752, 8.491, 24.2], [2.142, 2.42, 17.184], [2.749, 1.99, 22.612], [10.136, 4.135, 14.732], [4.498, 0.576, 23.097], [4.496, 5.825, 23.091], [9.813, 0.238, 17.454], [6.252, 7.237, 22.609], [7.52, 3.421, 20.025], [7.994, 1.944, 24.569], [4.301, 10.159, 18.912], [4.462, 6.102, 21.003], [2.831, 2.24, 20.474], [8.0, 7.194, 24.565], [0.998, 5.83, 23.095], [6.339, 7.5, 20.58], [0.995, 4.39, 24.624], [5.916, 4.065, 17.925], [2.949, 6.174, 18.928], [6.132, 6.255, 19.029], [4.497, 4.385, 24.619], [1.137, 4.915, 19.279], [1.223, 5.972, 20.991], [9.755, 1.993, 22.614], [2.749, 8.489, 24.198], [2.911, 1.211, 18.697], [0.91, 0.947, 16.6], [9.629, 1.739, 18.707], [8.038, 1.106, 21.014], [7.997, 4.386, 24.62], [8.042, 6.125, 20.907], [9.751, 9.963, 22.811], [7.915, 8.675, 20.524], [9.657, 4.534, 19.439], [6.248, 4.71, 22.806], [2.759, 7.433, 20.496], [1.019, 3.227, 20.521], [4.5, 7.192, 24.564], [2.747, 7.24, 22.611], [9.759, 7.242, 22.612], [2.806, 3.697, 18.776], [7.997, 5.825, 23.093], [0.482, 6.979, 18.795], [2.746, 4.713, 22.809], [7.998, 0.575, 23.098], [4.501, 9.633, 24.623], [7.997, 9.635, 24.623], [1.001, 9.639, 24.628], [4.548, 4.905, 19.24], [4.667, 8.549, 20.132], [1.388, 2.953, 11.963], [9.247, 2.141, 14.607], [8.567, 10.038, 14.289], [6.968, 2.019, 17.123], [2.381, 9.236, 19.387], [0.859, 8.492, 21.111], [5.381, 3.836, 15.738], [0.83, 10.344, 12.124], [10.16, 1.668, 12.03], [2.11, 9.022, 16.694], [8.0, 4.994, 13.891], [10.324, 7.887, 14.532], [4.301, 0.712, 15.847], [0.756, 3.996, 17.207], [4.581, 5.584, 13.275], [0.832, 5.536, 12.929], [8.541, 4.376, 16.909]]}, "structure_after_r2SCAN": {"cell_angstrom": [10.5, 10.5, 30.0], "elements": "Si Si Si O O Si O Si O O O O O Si O Si O Si O O O Si O O Si O O O O O Si Si Si O Si Si O Si O O O O Si O Si O O O O O Si Si O O O Si Si O O O Si O O Si O O O O O O O O O O Hf O Hf Hf Hf O O Hf O O O O O O Hf Hf O Hf Hf O O Hf Hf O O Hf Hf Hf O O O Hf O Hf O Hf Hf O O O O O Hf O O Hf O O O O O O O O O O Hf O O O O O Hf O O Hf O O O Hf O Ag Ag Ag Ag O O Ag Ag O Ag Ag Ag Ag O Ag Ag O", "tags": "011111111000010101011101111100100011001111100111110000000001000010010111211122221121122112212122121221212111221211121122111121211211222121222221111111111111111111", "positions_angstrom": [[6.223, 4.49, 6.741], [5.512, 4.4, 9.586], [9.044, 2.288, 11.072], [5.765, 1.566, 12.718], [9.404, 9.255, 12.126], [2.586, 5.246, 9.993], [1.195, 4.785, 9.328], [1.908, 9.869, 19.514], [4.121, 2.849, 15.176], [4.187, 0.811, 6.09], [7.568, 8.087, 6.192], [6.368, 3.982, 8.269], [7.666, 4.291, 5.993], [3.882, 8.38, 11.994], [9.73, 7.758, 7.673], [5.39, 0.313, 11.763], [4.166, 2.169, 8.284], [10.867, 4.655, 15.699], [9.373, 4.705, 7.927], [7.942, 2.852, 12.129], [9.478, 7.116, 17.659], [10.876, 7.352, 16.857], [4.89, 8.663, 6.545], [11.156, 8.791, 16.136], [9.219, 7.712, 11.723], [6.206, 5.711, 10.191], [7.796, 7.541, 10.92], [6.69, 10.2, 10.997], [3.679, 10.112, 8.384], [10.27, 10.38, 7.401], [7.438, 0.091, 9.58], [9.988, 9.17, 8.414], [6.169, 7.696, 7.001], [6.127, 0.39, 8.566], [6.38, 7.303, 10.172], [6.326, 3.036, 12.209], [9.416, 6.224, 5.643], [9.2, 7.764, 6.138], [9.616, 3.576, 10.279], [2.632, 4.794, 11.542], [11.134, 6.289, 15.633], [0.073, 7.428, 10.744], [1.48, 8.026, 10.175], [8.571, 9.499, 9.092], [10.389, 3.931, 8.94], [5.036, 7.861, 10.954], [8.305, 1.414, 9.922], [5.702, 3.256, 10.724], [2.505, 6.865, 9.744], [9.385, 6.677, 12.939], [9.216, 4.729, 6.297], [3.746, 9.859, 6.764], [6.428, 7.874, 8.624], [5.076, 3.48, 6.135], [2.205, 9.547, 6.223], [0.645, 10.102, 6.067], [0.906, 2.618, 6.398], [0.977, 9.071, 9.035], [0.717, 1.18, 5.595], [3.951, 4.733, 9.258], [3.995, 2.358, 6.664], [5.842, 6.102, 6.702], [2.51, 2.918, 6.272], [4.596, 0.791, 9.047], [4.356, 0.841, 10.621], [0.59, 2.769, 8.018], [10.373, 3.712, 5.721], [2.468, 8.902, 11.199], [10.183, 8.895, 5.372], [3.324, 7.435, 13.148], [4.571, 9.733, 12.637], [6.034, 4.231, 13.219], [10.632, 4.844, 22.189], [5.089, 9.655, 16.437], [8.639, 5.139, 18.149], [11.065, 9.689, 18.629], [1.883, 0.709, 22.482], [7.132, 8.617, 23.579], [3.628, 3.37, 23.581], [7.132, 10.091, 22.189], [6.853, 0.894, 18.245], [10.341, 2.741, 19.835], [7.131, 2.118, 21.996], [2.077, 0.78, 20.276], [9.068, 0.487, 15.802], [5.38, 2.074, 23.954], [1.882, 2.079, 23.954], [5.263, 0.909, 20.333], [7.125, 2.005, 19.877], [10.632, 3.372, 23.581], [3.633, 10.094, 22.195], [10.42, 7.68, 19.821], [7.129, 3.369, 23.58], [5.502, 3.447, 19.925], [1.882, 7.327, 23.954], [10.635, 8.621, 23.583], [2.937, 2.519, 16.601], [3.632, 2.121, 21.996], [10.909, 3.981, 14.246], [5.381, 0.707, 22.48], [5.379, 5.955, 22.474], [10.687, 0.302, 16.92], [7.135, 7.367, 21.992], [8.394, 3.536, 19.426], [8.878, 2.074, 23.952], [5.175, 10.287, 18.281], [5.339, 6.233, 20.394], [3.712, 2.36, 19.864], [8.883, 7.324, 23.948], [1.881, 5.96, 22.478], [7.227, 7.636, 19.966], [1.878, 4.521, 24.007], [6.767, 4.146, 17.364], [3.827, 6.3, 18.326], [7.0, 6.362, 18.435], [5.38, 4.515, 24.002], [2.013, 5.03, 18.683], [2.092, 6.111, 20.374], [10.638, 2.123, 21.997], [3.632, 8.619, 23.581], [3.786, 1.33, 18.084], [1.744, 1.029, 15.991], [10.584, 1.846, 18.136], [8.92, 1.229, 20.4], [8.88, 4.516, 24.003], [8.923, 6.248, 20.272], [10.634, 10.094, 22.194], [8.812, 8.787, 19.898], [10.532, 4.659, 18.861], [7.131, 4.841, 22.189], [3.654, 7.564, 19.883], [1.899, 3.351, 19.94], [5.383, 7.322, 23.948], [3.63, 7.37, 21.994], [10.642, 7.373, 21.995], [3.676, 3.81, 18.187], [8.88, 5.956, 22.476], [1.349, 7.052, 18.132], [3.628, 4.843, 22.192], [8.881, 0.705, 22.481], [5.384, 9.764, 24.006], [8.88, 9.766, 24.006], [1.884, 9.769, 24.011], [5.404, 5.027, 18.666], [5.556, 8.672, 19.498], [1.538, 2.942, 12.054], [9.605, 2.209, 14.396], [9.228, 9.913, 14.032], [7.62, 2.086, 16.456], [3.262, 9.352, 18.763], [1.76, 8.604, 20.51], [6.13, 4.106, 15.363], [1.021, 10.441, 11.973], [10.235, 1.662, 11.94], [3.012, 9.148, 15.976], [8.342, 5.029, 14.008], [11.73, 8.159, 13.868], [5.144, 0.905, 15.2], [1.597, 4.125, 16.656], [4.246, 5.465, 13.29], [0.842, 5.653, 12.607], [9.381, 4.5, 16.35]]}, "run_times": ["melt and quench of 2 cells with the learned potential PET-MAD, 64 runs (162 atoms): 2,714 to 6,648 s each on 4 vCPUs (AMD EPYC, Intel Xeon).", "r²SCAN relaxation, 126 runs (162 atoms): 126 to 1,139 s each on 16 vCPUs (AMD EPYC, Intel Xeon).", "HSE06 single point, 3 runs (162 atoms): 479 to 527 s each on 16 vCPUs (AMD EPYC)."]}